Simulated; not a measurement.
{"formula": "TiNiSb", "space_group": "F-43m", "property": "relaxed structure and ground state", "method": {"name": "r²SCAN+D3", "program": "dft", "in_general": "The crystal is relaxed with density functional theory in a plane-wave PAW code, using r²SCAN+D3, with spin. That is r²SCAN, a meta-GGA functional, with the D3(BJ) correction for dispersion forces. DFT starts from a learned potential's guess (PET-MAD or PET-OMat) where that lies near the starting structure, and from the starting structure too where the guess goes far. A few collinear magnetic orders are tried wherever a moment survives, and the relaxation keeps the starting symmetry unless such an order lowers it. All this is at 0 K, for perfectly ordered crystals, without zero-point energy, spin–orbit coupling or a Hubbard U. D3 adds an attraction between pairs of atoms, whose strength goes by their elements and their numbers of neighbours. It is used with Becke–Johnson damping and without its three-body term. D4 has one, but its pair terms differ too, since they depend on charges and have other fitted numbers. In the binding between layers, chains or molecules, that difference outweighed the triples in about half of 38 crystals that we compared. For some elements the pairs' strength can change abruptly with the number of neighbours, which put steps of up to 75 meV per atom in the energies of their measured crystals as we scaled the cells. Such steps turned up with Cr, Mn, Fe, Co, Ni, Ge, Mo, Tc, Ru, Pd, In, Sn, W, Re, Tl and Pb, though seldom with some of them."}, "notes": ["The dispersion term of r²SCAN+D3 can change abruptly with an atom's number of neighbours. As we scaled measured crystals' cells, this put steps of up to 15 meV per atom in the energies of some with Ni. We didn't check this crystal or its elements' references for such a step. One could make its cell and energy wrong."], "structure": {"cell": {"a": 5.876}, "sites": [["Ti", "4a", 0, 0, 0], ["Ni", "4c", 0.25, 0.25, 0.25], ["Sb", "4b", 0.5, 0.5, 0.5]], "relaxed_in": "r²SCAN+D3", "starting_structure": "a measured one from the Crystallography Open Database", "before_relaxation": {"space_group": "F-43m", "cell": {"a": 5.878}, "sites": [["Ti", "4a", 0, 0, 0], ["Ni", "4c", 0.25, 0.25, 0.25], ["Sb", "4b", 0.5, 0.5, 0.5]]}}, "values": {"volume_Å3_per_atom": 16.91, "density_g_per_cm3": 7.47, "formation_energy_eV_per_atom": -0.574, "band_gap_eV": 0.0, "magnetic_order": "antiferromagnetic", "net_spin_moment_μB_per_formula_unit": 0.0, "largest_atomic_spin_moment_μB": 0.41}, "measured": ["Measured at an unlisted temperature: a = 5.878 Å (Acta Physica Polonica, A 44, 147, 1973; COD 1539550). The relaxed volume is 0.1% smaller."], "notes_on_the_results": {"notes": ["Relaxed TiNiSb: space group F-43m, 3 atoms in the primitive cell, 16.91 Å³ per atom, 7.47 g/cm³", "Neighbours: Ti has 4 Ni at 2.54 Å and 6 Sb at 2.94 Å. Ni has 4 Sb at 2.54 Å and 4 Ti at 2.54 Å. Sb has 4 Ni at 2.54 Å and 6 Ti at 2.94 Å.", "Formation energy: −0.574 eV per atom, from ω-Ti (space group P6/mmm; r²SCAN+D3 puts this form 22 meV per atom lower than hcp Ti), ferromagnetic fcc Ni (space group Fm-3m) and rhombohedral Sb (space group R-3m).", "Magnetism: antiferromagnetic, with no net moment. Spins are opposed in half of the Ti–Ti pairs at 4.16 Å and in all at 5.88 Å. The spins form alternating (111) layers, 3.4 Å apart. The moments within atomic spheres, whose radii are about 0.4 of each atom's shortest bond and so grow with it, are Ti ±0.41 μB. DFT often gives a metal weak moments that the real one lacks, so these may not be real.", "This is the lowest state found from seven collinear starts. On the structure relaxed from parallel spins, rougher runs with fewer k-points give the states these energies in meV per Ti, by the share of Ti–Ti pairs that are opposed: this order (half at 4.16 Å), −5.8; no moments, 0. With the full k-points, and relaxed only where that promised a gain, this state lies 6.4 meV per Ti below the state without moments. Relaxing this order promised next to no gain, so its structure is the one to which the parallel start relaxed.", "Band gap (r²SCAN+D3): none, so it is a metal. The density of states at the Fermi level, averaged over about 0.1 eV, is 0.74 per eV per atom."]}, "run_times": {"this_calculation": ["r²SCAN+D3 single point, 9 runs: from 2 s (3 atoms, 9×9×9 k-mesh, light settings) to 55 s (6 atoms, 432 k-points, spin-polarised, light settings) on 4 vCPUs, summing to 2.5 min.", "r²SCAN+D3 single point (6 atoms, 2,048 k-points, spin-polarised): 25 s on 16 vCPUs (AMD EPYC).", "r²SCAN+D3 relaxation, 3 runs (3 atoms): from 5 s (9×9×9 k-mesh, 2 steps) to 27 s (16×16×16 k-mesh, 4 steps) on 4 vCPUs (AMD EPYC), summing to 42 s.", "r²SCAN+D3 relaxation, 2 runs (3 atoms, 16×16×16 k-mesh, spin-polarised, 4 steps): 25 s each on 16 vCPUs (AMD EPYC).", "r²SCAN+D3 single point with band energies (6 atoms, 2,048 k-points, bands at 213 k-points, spin-polarised): 40 s on 16 vCPUs (AMD EPYC).", "s-dftd3, D3 dispersion energies at several volumes (3 atoms): 1 s on 4 vCPUs (AMD EPYC).", "Together these used 43 vCPU-minutes."]}}